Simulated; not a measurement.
{"formula": "C4H8ClCuOS", "space_group": "P2_1/c", "property": "spin–orbit splittings at the band edges", "method": {"name": "r²SCAN with spin–orbit coupling", "program": "dft", "known_error": "In our tests on 11 semiconductors with no atom heavier than tellurium, r²SCAN's split-off energies were typically 5% under the measured ones (in Carrier and Wei, arXiv:cond-mat/0403409), while its gaps are usually too narrow, and its spin splittings have had only one test against measurement (Sakano et al., arXiv:1205.3005)."}, "notes": ["The bands, and so the gap, were made self-consistent with spin–orbit coupling, with no atom moved.", "The crystal has an inversion, which with time reversal keeps every level twofold, so no band's spins are split.", "Coordinates of k are in the reciprocal axes of the conventional cell.", "The remaining notes are on the crystal's structure and ground state.", "r²SCAN binds monovalent Cu in halides too weakly against divalent Cu and the metal, by 0.3 to 0.5 eV for each Cu atom in our tests against measurement. So it makes the real CuCl, CuBr and CuI unstable, and halides with less Cu too stable.", "r²SCAN+rVV10 puts Cu's and Ag's filled d levels too high, so such a compound's gap is typically 0.6 to 1.1 eV too narrow, and can close."], "structure": {"cell": {"a": 9.166, "b": 6.382, "c": 11.144, "beta": 103.36}, "sites": [["Cu", "4e", 0.0114, 0.0627, 0.142], ["H", "4e", 0.1032, 0.0545, 0.4354], ["H", "4e", 0.2366, 0.2567, 0.489], ["H", "4e", 0.2645, -0.0057, 0.6748], ["H", "4e", 0.2717, 0.5973, 0.8107], ["H", "4e", 0.3289, 0.5161, 0.3382], ["H", "4e", 0.361, 0.1361, 0.1766], ["H", "4e", 0.363, 0.5881, 0.9704], ["H", "4e", 0.5068, 0.1861, 0.7445], ["C", "4e", 0.1943, 0.1463, 0.4141], ["C", "4e", 0.2895, 0.0876, 0.7592], ["C", "4e", 0.3174, 0.0068, 0.3892], ["C", "4e", 0.4028, 0.2414, 0.2551], ["O", "4e", 0.4401, 0.1242, 0.3662], ["S", "4e", 0.112, 0.1966, 0.7788], ["Cl", "4e", 0.159, 0.6523, 0.5425]], "relaxed_in": "r²SCAN+rVV10", "starting_structure": "a measured one from the Crystallography Open Database"}, "values": {"r²SCAN_gap_without_the_coupling_eV": 3.4, "r²SCAN_gap_with_the_coupling_eV": 3.37, "valence_top_at": "zone-boundary point k = (0.5, 0, 0)", "conduction_bottom_at": "Γ", "valence_spin_splitting_meV": 0, "valence_spin_splitting_coefficient_α_eV_Å": 0, "conduction_spin_splitting_meV": 0, "conduction_spin_splitting_coefficient_α_eV_Å": 0}, "ground_state": {"method": "r²SCAN+rVV10", "program": "dft", "energy_above_hull_meV_per_atom": 141, "magnetic_order": "none"}, "notes_on_the_results": {"notes": ["Without the coupling, neither edge is a threefold level that lies clear of the other bands, so no split-off energy is given.", "The remaining notes are on the crystal's structure and ground state.", "Its volume ends 7% smaller than in the measured structure from which it began. The calculation leaves out thermal and zero-point expansion."]}, "run_times": {"this_property": ["r²SCAN single point, 2 runs (64 atoms): 8 s (18 k-points) and 17 s (60 k-points) on 16 vCPUs (AMD EPYC).", "r²SCAN single point with band energies, 2 runs (64 atoms, 18 k-points): 20 s (bands at 32 k-points) and 32 s (bands at 44 k-points) on 16 vCPUs (AMD EPYC).", "r²SCAN+SOC single point with band energies (64 atoms, 18 k-points, with a search for the band edges over many further k-points): 34 s on 16 vCPUs (AMD EPYC).", "Together these used 30 vCPU-minutes."]}}